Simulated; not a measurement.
{"formula": "Zr", "space_group": "P6_3/mmc", "property": "surface energy and work function", "of": {"face": "(1 0 -1 0)", "termination": "half a plane of Zr, with Zr at 0.94 Å beneath it as cut"}, "method": {"name": "r²SCAN on a slab", "program": "dft", "known_error": "In our r²SCAN tests, work functions were 0.2 eV too low on average and up to 0.7 (37 faces of 16 crystals), and five elements' mean surface energies within 21% of measurement; compounds' are untested."}, "notes": ["The surface stress is rough: in our test on one face of a metal, it went from 0.8 to 1.9 N/m with the mesh and the thickness.", "The cut leaves half of one plane on each side, and a face that ends in a whole plane can have very different values.", "The cut breaks 41.7 Zr–Zr (3.20 to 3.24 Å) bonds per nm², for the two new faces together.", "The slab is bare and stoichiometric. A learned potential (PET-OMat) chose its cut and starting positions, from which r²SCAN relaxed it. A reconstruction may have been missed, and no other thickness was tried.", "The remaining notes are on the crystal's structure and ground state.", "A crystal with this formula and space group has been made, but this one began from another, predicted structure, and needn't have the same arrangement of atoms."], "values": {"surface_energy_J_per_m2": 1.7, "work_function_eV": 3.62, "tensile_surface_stress_averaged_over_directions_N_per_m": 1.7, "outer_atoms_move_out_from_slab_middle_A": {"Zr": -0.33}}, "measured": ["Measured on Zr (α (hcp), P63/mmc): mean surface energy 1.9 J/m².", "Measured on Zr (phase not stated): work function 4.13 eV (Richardson constant, A0 = 330 A/cm2K2, thermionic emission).", "Measured on Zr (phase not stated): work function 4.12 eV (Richardson plot, bulk metal, thermionic emission).", "Measured on Zr (phase not stated): work function 4.12 eV (Richardson value, thermionic emission)."], "structure": {"cell": {"a": 3.243, "c": 10.363}, "sites": [["Zr", "2a", 0, 0, 0], ["Zr", "2c", "1/3", "2/3", 0.25]], "relaxed_in": "r²SCAN", "starting_structure": "a calculated one from the Alexandria database", "slab": {"atoms": 24, "thickness_A": 16.8, "surface_cell": {"a": 3.24, "b": 10.36, "gamma": 90.0}}}, "ground_state": {"method": "r²SCAN", "program": "dft", "energy_above_hull_meV_per_atom": 68, "magnetic_order": "none"}, "notes_on_the_results": {"notes": ["Another cut of this face gives 1.72 J/m².", "The remaining notes are on the crystal's structure and ground state.", "Another structure of this formula, a measured one (COD 9008523) in space group P6_3/mmc too but with its atoms arranged differently, lies 56 meV per atom below the crystal."]}, "run_times": {"this_property": ["The learned potential PET-OMat, first guess at the structure, which DFT may not use (4 atoms): 8 s on 4 vCPUs (Intel Xeon).", "The learned potential PET-OMat, screening and relaxations of candidate slabs, 3 runs (at most 112 atoms): from 27 s (1 face) to 3.9 min (14 faces) on 16 vCPUs, summing to 5.4 min.", "r²SCAN relaxation in a fixed cell, 4 runs (cell with vacuum): from 10 s (8 atoms, 144 k-points, 5 steps) to 59 s (24 atoms, 48 k-points, 7 steps) on 16 vCPUs (AMD EPYC), summing to 3.0 min.", "r²SCAN single point, 3 runs (24 atoms, cell with vacuum): from 33 s (85 k-points) to 51 s (102 k-points) on 16 vCPUs (AMD EPYC), summing to 2.1 min.", "r²SCAN single point, 4 runs: from 7 s (4 atoms, 2,023 k-points) to 40 s (4 atoms, 2,295 k-points) on 4 vCPUs (AMD EPYC), summing to 95 s.", "Together these used 2.9 vCPU-hours.", "These runs were for 4 cuts of its faces together."]}}